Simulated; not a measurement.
{"material": "amorphous SiO₂/largely crystalline HfO₂ with an oxide layer of 75% Sm and 25% Zr", "family": "dipole layers between amorphous silica and largely crystalline hafnia", "design": {"dopant": "Zr", "codopant": "Sm", "share": 75}, "added_cations_1e14_per_cm2": {"Sm": 5.44, "Zr": 1.81}, "method": "Learned potentials made this structure. NEP89 quenched the two films, and PET-MAD relaxed them, and then, with every mass set to 25 u, melted the middle of the stack at 5000 K, held it at 3200 K for 4.5 ps, cooled it to 1400 K in 9 ps and then to 100 K, and relaxed it. r²SCAN in our DFT code at 500 eV (PAW, Γ point, dipole correction) then relaxed it for up to 12 steps, towards 0.12 eV/Å. Atoms tagged 0 stayed where the potentials put them, and those tagged 2 moved as one body. The undoped stacks' and crystalline oxides' values were calculated beforehand in our DFT code, with the same PAW files. A threshold shift is the vacuum step of a blank, which is the same stack with a layer of HfO₂, less this stack's. The learned potential is poor for open 4f shells, so it melted Y in place of Sm, and only the DFT relaxation tells the two apart. There Sm is trivalent, with its 4f electrons held in the core, so their levels are left out of the gap.", "check_against_measurements": "This method missed its check: for six elements, differences between mean shifts were 0.32 V off, where 0.25 was allowed and predicting no change gives 0.44. That supports a large change's direction, and not its size. The other quantities are unchecked. No measured shift was compared for Sm. No measured shift was compared for Zr.", "limits": "There is no silicon channel, gate metal or fixed charge, and the layer was put at the interface by hand. The potentials have no explicit long-range electrostatics. PET-MAD's energies favour large dipoles more than r²SCAN's do, so it probably exaggerates differences between layers. The slab's free faces can set its gap. The melt's height is fixed by an assumed volume for each oxide, which the added thickness mostly repeats.", "note": "This is one small glass. Its step scatters from glass to glass by 0.6 to 1.2 V, depending on the layer, so only the mean of many is a prediction. A state's shares are as our DFT code divides it among the atoms, and another division would give other shares.", "caution": "Some of these results are doubtful; see the notes after them.", "zero_of_the_shifts": "The blank only adds HfO₂ to HfO₂, which should shift nothing, yet its vacuum step lies 0.26 ± 0.05 V from that of the stack with no layer, for an unknown cause. So the zero of these shifts is unsure by about that much, and those from the blank were mostly more negative than the measured ones.", "threshold_shift_of_all_cells_V": {"mean": -0.406, "standard_error": 0.067, "cells": 128, "mean_from_the_stack_with_no_layer": -0.142}, "r2SCAN": {"vacuum_step_hafnia_less_silica_eV": -1.183, "slab_gap_eV": 3.748, "highest_filled_state_shares": {"O": 0.96, "Si": 0.0, "Hf": 0.02, "Zr": 0.0, "Sm": 0.02}, "lowest_empty_state_shares": {"O": 0.41, "Si": 0.0, "Hf": 0.59, "Zr": 0.0, "Sm": 0.0}, "threshold_shift_V": -0.44, "largest_force_left_eV_per_angstrom": 0.08, "dopants": {"Sm": {"effective_coordination_number": 5.56, "oxygen_bond_angstrom": 2.35, "share_of_its_oxygens_on_Si": 0.41, "share_of_its_oxygens_on_Hf": 0.59}, "Zr": {"effective_coordination_number": 5.59, "oxygen_bond_angstrom": 2.113, "share_of_its_oxygens_on_Si": 0.4, "share_of_its_oxygens_on_Hf": 0.4}}, "Si_O_Si_bridges": 42, "oxygens_on_one_Si": 12, "O_O_bonds": 0}, "structure_from_the_learned_potentials": {"cell_angstrom": [10.5, 10.5, 29.0], "elements": "O Si O Si O O O Si Si Si Si O O O O O O O Si O O O O O O O O Si Si O O O Si Si Si Si O O O O O Si O Si Si O O Si O O O Si Si Si O O Si O O O O O O O O O O Si Si O O Si O O O O Hf O Hf O Hf O O O O O O O Hf O O O O Hf O Hf Hf Hf Hf Hf O O O O O O O O Hf Hf O O O O O O O O Hf Hf O O Hf O Hf O O Hf O Hf O Hf O O Hf O Hf O Hf Hf O Hf O O O O O Zr Sm O Sm O Sm Sm O O O Zr O Sm Sm O O O O", "tags": "111000110111011110001100110111010010110011110001111000000001000001000001122112111111121221121221221122221211112111222112122222222112112122121122111111111111111111111", "positions_angstrom": [[8.338, 6.001, 11.906], [3.072, 4.366, 14.344], [7.188, 2.123, 10.328], [8.991, 2.382, 6.323], [5.299, 9.043, 7.222], [9.316, 6.219, 5.237], [3.724, 9.952, 12.105], [10.259, 10.371, 10.374], [4.609, 7.704, 7.805], [2.101, 5.073, 11.436], [7.6, 2.863, 11.745], [1.421, 0.048, 10.197], [9.418, 9.768, 7.584], [2.023, 1.248, 12.919], [7.077, 5.416, 9.72], [2.899, 6.509, 11.193], [4.345, 5.257, 9.438], [3.86, 3.095, 8.11], [1.38, 1.75, 6.682], [6.755, 5.609, 5.229], [2.849, 4.344, 12.695], [4.542, 7.798, 9.423], [10.026, 8.776, 5.236], [5.055, 3.831, 5.97], [6.525, 4.097, 11.961], [9.199, 0.795, 9.574], [8.08, 2.36, 7.677], [4.344, 6.545, 10.429], [9.573, 5.088, 11.267], [9.763, 7.561, 15.607], [10.437, 7.407, 7.434], [7.586, 2.074, 13.149], [5.292, 5.45, 5.903], [2.692, 6.386, 6.254], [2.632, 0.883, 9.41], [8.342, 5.941, 8.863], [4.809, 8.096, 14.705], [9.669, 5.512, 9.689], [0.071, 2.704, 6.595], [8.96, 0.892, 5.618], [2.119, 4.294, 9.958], [3.476, 1.111, 12.161], [9.078, 3.549, 11.459], [0.586, 8.338, 15.038], [9.948, 10.167, 6.086], [8.339, 5.241, 7.422], [8.464, 3.611, 5.404], [7.764, 1.382, 8.989], [10.046, 10.364, 11.957], [0.301, 9.929, 14.616], [2.984, 10.208, 14.787], [4.161, 2.634, 6.588], [5.199, 0.071, 7.737], [8.218, 5.172, 5.803], [0.951, 0.298, 6.084], [2.693, 2.35, 5.916], [10.4, 7.28, 5.804], [2.547, 5.174, 7.347], [3.906, 0.121, 8.715], [10.189, 8.809, 9.858], [8.208, 7.57, 8.703], [5.4, 6.366, 7.27], [3.919, 6.022, 5.22], [6.625, 0.3, 8.444], [1.715, 1.569, 8.245], [3.315, 1.708, 10.642], [4.995, 1.237, 6.611], [9.597, 8.398, 8.434], [3.162, 4.442, 8.675], [3.12, 7.67, 7.148], [1.366, 6.71, 5.402], [6.857, 5.555, 11.33], [5.588, 2.83, 20.16], [1.813, 9.754, 23.776], [1.814, 6.257, 23.78], [4.564, 0.528, 17.727], [3.196, 4.239, 19.689], [1.812, 2.754, 23.777], [7.698, 7.953, 19.947], [0.339, 6.219, 20.278], [1.294, 1.016, 19.026], [1.493, 4.428, 18.651], [6.903, 0.983, 18.707], [5.916, 6.69, 19.984], [4.607, 4.902, 14.758], [4.218, 4.507, 21.767], [4.778, 1.509, 13.02], [9.468, 4.512, 21.766], [2.964, 8.005, 23.352], [5.403, 9.568, 20.087], [9.888, 1.042, 18.262], [9.472, 8.004, 21.767], [1.122, 7.724, 13.655], [2.96, 1.005, 23.349], [6.739, 1.007, 21.963], [5.101, 6.592, 15.915], [0.378, 9.755, 22.247], [5.629, 6.256, 22.251], [4.413, 7.794, 19.139], [1.286, 7.936, 19.639], [9.465, 1.011, 21.764], [1.493, 4.507, 21.962], [9.504, 9.759, 23.715], [9.502, 2.759, 23.716], [8.068, 0.467, 16.037], [9.506, 6.256, 23.722], [0.144, 7.515, 18.127], [3.695, 6.72, 17.262], [8.652, 1.185, 19.795], [4.871, 1.056, 19.58], [6.743, 4.508, 21.961], [8.408, 3.229, 19.085], [8.419, 6.144, 19.238], [2.897, 6.559, 19.742], [4.214, 1.006, 21.766], [7.065, 6.256, 23.78], [4.255, 9.757, 23.724], [0.705, 9.874, 20.118], [8.806, 6.854, 17.213], [8.21, 1.007, 23.348], [9.748, 4.957, 17.34], [4.255, 6.254, 23.72], [8.214, 8.006, 23.351], [1.498, 8.006, 21.961], [2.961, 4.504, 23.351], [7.062, 2.758, 23.778], [6.745, 8.005, 21.962], [5.625, 2.758, 22.25], [7.064, 9.755, 23.777], [10.012, 4.556, 19.385], [6.849, 3.2, 16.52], [5.626, 9.755, 22.252], [0.235, 2.59, 20.124], [5.208, 8.597, 17.313], [0.375, 2.757, 22.248], [5.558, 6.509, 11.522], [8.212, 4.507, 23.35], [1.489, 1.006, 21.96], [6.568, 10.236, 17.156], [0.377, 6.257, 22.251], [10.306, 2.054, 15.089], [5.16, 9.83, 13.731], [4.22, 8.012, 21.77], [4.252, 2.756, 23.719], [1.946, 5.174, 15.105], [1.902, 0.709, 17.081], [6.878, 6.122, 16.746], [3.351, 9.576, 16.644], [1.559, 6.001, 16.968], [5.518, 0.365, 15.437], [8.891, 2.416, 16.707], [2.973, 2.103, 19.545], [5.582, 2.584, 14.83], [1.573, 9.47, 12.619], [1.759, 8.242, 16.183], [0.552, 5.305, 11.853], [4.449, 4.439, 18.322], [1.636, 1.336, 15.026], [8.285, 9.789, 20.25], [8.739, 0.279, 13.875], [6.594, 4.386, 18.451], [7.007, 9.643, 13.316], [3.154, 2.819, 14.926], [7.732, 8.494, 17.983], [2.805, 9.069, 18.754]]}, "structure_after_r2SCAN": {"cell_angstrom": [10.5, 10.5, 29.0], "elements": "O Si O Si O O O Si Si Si Si O O O O O O O Si O O O O O O O O Si Si O O O Si Si Si Si O O O O O Si O Si Si O O Si O O O Si Si Si O O Si O O O O O O O O O O Si Si O O Si O O O O Hf O Hf O Hf O O O O O O O Hf O O O O Hf O Hf Hf Hf Hf Hf O O O O O O O O Hf Hf O O O O O O O O Hf Hf O O Hf O Hf O O Hf O Hf O Hf O O Hf O Hf O Hf Hf O Hf O O O O O Zr Sm O Sm O Sm Sm O O O Zr O Sm Sm O O O O", "tags": "111000110111011110001100110111010010110011110001111000000001000001000001122112111111121221121221221122221211112111222112122222222112112122121122111111111111111111111", "positions_angstrom": [[8.325, 5.984, 11.902], [3.091, 4.257, 14.181], [7.185, 2.113, 10.3], [8.991, 2.382, 6.323], [5.299, 9.043, 7.222], [9.316, 6.219, 5.237], [3.828, 9.896, 11.824], [10.302, 10.378, 10.299], [4.609, 7.704, 7.805], [2.08, 5.069, 11.381], [7.6, 2.855, 11.703], [1.455, -0.007, 10.077], [9.418, 9.768, 7.584], [2.094, 1.127, 12.722], [7.073, 5.412, 9.709], [2.862, 6.533, 11.151], [4.345, 5.24, 9.448], [3.86, 3.095, 8.11], [1.38, 1.75, 6.682], [6.755, 5.609, 5.229], [2.899, 4.282, 12.535], [4.537, 7.788, 9.42], [10.026, 8.776, 5.236], [5.055, 3.831, 5.97], [6.518, 4.081, 11.937], [9.214, 0.798, 9.536], [8.08, 2.36, 7.677], [4.332, 6.536, 10.422], [9.566, 5.081, 11.261], [9.779, 7.522, 15.402], [10.437, 7.407, 7.434], [7.599, 2.054, 13.094], [5.292, 5.45, 5.903], [2.692, 6.386, 6.254], [2.642, 0.887, 9.367], [8.342, 5.941, 8.863], [4.929, 7.96, 14.319], [9.668, 5.527, 9.69], [0.071, 2.704, 6.595], [8.96, 0.892, 5.618], [2.076, 4.319, 9.901], [3.548, 1.039, 11.985], [9.071, 3.542, 11.42], [0.671, 8.199, 14.885], [9.948, 10.167, 6.086], [8.339, 5.241, 7.422], [8.464, 3.611, 5.404], [7.768, 1.374, 8.972], [10.15, 10.359, 11.87], [0.438, 9.788, 14.446], [3.079, 10.064, 14.523], [4.161, 2.634, 6.588], [5.199, 0.071, 7.737], [8.218, 5.172, 5.803], [0.951, 0.298, 6.084], [2.693, 2.35, 5.916], [10.4, 7.28, 5.804], [2.547, 5.174, 7.347], [3.906, 0.121, 8.715], [10.214, 8.794, 9.844], [8.208, 7.57, 8.703], [5.4, 6.366, 7.27], [3.919, 6.022, 5.22], [6.625, 0.3, 8.444], [1.715, 1.569, 8.245], [3.317, 1.763, 10.542], [4.995, 1.237, 6.611], [9.597, 8.398, 8.434], [3.162, 4.442, 8.675], [3.12, 7.67, 7.148], [1.366, 6.71, 5.402], [6.848, 5.544, 11.315], [5.503, 2.73, 19.923], [1.806, 9.613, 23.531], [1.807, 6.116, 23.535], [4.628, 0.44, 17.483], [3.23, 3.964, 19.48], [1.805, 2.613, 23.531], [7.652, 7.891, 19.695], [0.37, 6.087, 20.034], [1.316, 0.843, 18.762], [1.482, 4.166, 18.516], [6.926, 0.877, 18.526], [5.877, 6.514, 19.713], [4.604, 4.841, 14.579], [4.212, 4.366, 21.522], [4.873, 1.414, 12.79], [9.461, 4.371, 21.52], [2.957, 7.864, 23.107], [5.497, 9.385, 19.819], [9.935, 0.93, 18.006], [9.465, 7.863, 21.522], [1.182, 7.512, 13.532], [2.954, 0.864, 23.104], [6.732, 0.866, 21.718], [5.226, 6.55, 15.61], [0.371, 9.614, 22.002], [5.622, 6.115, 22.006], [4.415, 7.627, 18.811], [1.305, 7.821, 19.408], [9.458, 0.87, 21.519], [1.486, 4.366, 21.717], [9.498, 9.618, 23.47], [9.496, 2.618, 23.471], [8.118, 0.415, 15.898], [9.499, 6.115, 23.477], [0.177, 7.42, 17.903], [3.884, 6.567, 17.021], [8.71, 1.073, 19.549], [4.926, 0.894, 19.344], [6.736, 4.367, 21.716], [8.415, 3.118, 18.933], [8.434, 6.095, 19.029], [2.875, 6.424, 19.378], [4.208, 0.865, 21.521], [7.058, 6.115, 23.534], [4.248, 9.616, 23.479], [0.709, 9.746, 19.879], [8.861, 6.765, 16.999], [8.203, 0.866, 23.103], [9.764, 4.84, 17.168], [4.248, 6.113, 23.475], [8.208, 7.864, 23.106], [1.491, 7.865, 21.715], [2.954, 4.363, 23.105], [7.055, 2.617, 23.532], [6.738, 7.864, 21.717], [5.618, 2.616, 22.005], [7.057, 9.614, 23.532], [10.024, 4.424, 19.207], [6.915, 3.18, 16.361], [5.619, 9.614, 22.006], [0.226, 2.403, 19.906], [5.236, 8.511, 16.996], [0.369, 2.616, 22.002], [5.545, 6.491, 11.508], [8.206, 4.366, 23.105], [1.483, 0.865, 21.715], [6.623, 10.137, 16.942], [0.371, 6.116, 22.006], [10.388, 1.947, 14.78], [5.26, 9.739, 13.457], [4.213, 7.871, 21.524], [4.245, 2.615, 23.474], [1.908, 4.985, 14.924], [1.96, 0.591, 16.819], [6.974, 6.068, 16.436], [3.399, 9.53, 16.4], [1.729, 5.815, 16.883], [5.601, 0.211, 15.193], [9.013, 2.472, 16.479], [2.991, 1.884, 19.309], [5.66, 2.529, 14.642], [1.691, 9.234, 12.376], [1.858, 8.117, 16.013], [0.546, 5.277, 11.84], [4.334, 4.226, 18.022], [1.688, 1.205, 14.76], [8.343, 9.669, 20.001], [8.815, 0.154, 13.737], [6.575, 4.354, 18.304], [7.079, 9.523, 12.989], [3.202, 2.701, 14.71], [7.754, 8.407, 17.726], [2.858, 8.976, 18.542]]}, "notes_on_the_results": {"known_limit": "Where our DFT code holds a lanthanide's 4f shell in the core, it uses pslibrary's PAW files with an added f projector. That projector was set by agreement with VASP, so a repeat in VASP isn't wholly independent. "}, "run_times": ["melt and quench of 2 cells with the learned potential PET-MAD, 64 runs (165 atoms): 2,221 to 6,675 s each on 4 vCPUs (AMD EPYC, Intel Xeon).", "r²SCAN relaxation in our DFT code, 128 runs (165 atoms): 161 to 1,222 s each on 16 vCPUs (AMD EPYC, Intel Xeon).", "HSE06 single point in our DFT code, 4 runs (165 atoms): 526 to 1,057 s each on 16 vCPUs (AMD EPYC, Intel Xeon)."]}